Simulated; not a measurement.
{"material": "amorphous As₃₂Se₄₃Te₂₅", "family": "selector and phase-change alloys", "design": {"base": "Se", "second": "Te", "second_percent": 25, "third": "As", "third_percent": 32, "fourth": null, "fourth_percent": 0}, "nominal_atomic_percent": {"As": 32.0, "Se": 43.0, "Te": 25.0}, "method": "One cell of this glass, which learned potentials quenched from the melt and DFT then relaxed. One cell's values scatter about the glass's. The melts were cooled under a load, which was chosen to bring six trial glasses near their measured densities. So fast a quench leaves more disorder than a real glass has, and the composition may really crystallise or unmix. VASP then calculated the cells in r²SCAN+rVV10 at one k-point, without spin. A cell counts as relaxed if no force is over 0.15 eV/Å. A learned potential proposes how the ions follow a strain or a field, and directions in which it slides are pinned. That can leave one cell's modulus a fifth too high. The moduli are Voigt's averages, an upper bound. Neighbours are counted within 0.4 Å of the sum of their covalent radii but not across four-membered rings, and their means are over the atoms. The mean bond length averages each kind of bond's median. The formation energy is from the elements' crystals and molecules, whose runs had their own cutoff and k-meshes, with no correction. The electrons' responses are plain r²SCAN's. The spectrum is of independent electrons on a finer mesh, with the empty bands raised by HSE06's shift. Tauc's line is fitted where α is 100,000 to 400,000 per cm. The index is at 1550 nm, from that spectrum alone. The index leaves out the defects' absorption, below the Tauc gap or under 0.25 eV in r²SCAN. A nearly gapless cell's index can be a fifth from the others'.", "check_against_measurements": {"summary": "Against measurements on chalcogenide films and glasses, this method's mean error, and its root-mean-square error in a change, were: density 3% low and 4% (32 cases, and 1 with no value); Young's modulus 14% low and 20% (32 cases); index 7% high and 11% (18 cases); dielectric constant κ 4% high and 24% (8 cases, and 2 with no value); Tauc gap 22% low and 29% (27 cases). Over amorphous materials of all sorts, they were 1% high and 2% for 50 bond lengths, and 1% high and 13% for 53 coordination numbers. Between like materials the Tauc gap did no better than predicting no change. There were too few cases to judge dielectric constant κ. No formation energy or thermal conductivity was compared.", "properties": {"density": {"bar": "met", "least_change_taken_as_resolved": "10%"}, "Young's modulus": {"bar": "missed, with an error in a change of 20%, against a bar of 13% and 44% for predicting no change", "least_change_taken_as_resolved": "22%"}, "refractive index": {"bar": "missed, with an error in a change of 11%, against a bar of 3.5% and 22% for predicting no change", "least_change_taken_as_resolved": "13%"}, "mean bond length": {"bar": "missed, with an error in a change of 2.7% among films, against a bar of 2% and 22% for predicting no change", "least_change_taken_as_resolved": "4%"}, "mean coordination number": {"bar": "missed, with an error in a change of 13% (15% among films), against a bar of 10% and 69% for predicting no change", "least_change_taken_as_resolved": "17%"}}, "failed": {"Tauc gap, between like materials": "an error in a change of 29%, against a bar of 9% and 24% for predicting no change"}}, "atoms_in_the_cell": {"As": 32, "Se": 43, "Te": 25}, "density_g_per_cm3": 4.782, "youngs_modulus_gpa": 14.455, "mean_coordination": 2.34, "mean_bond_length_angstrom": 2.516, "formation_energy_ev_per_atom": 0.014, "bulk_modulus_gpa": 12.186, "shear_modulus_gpa": 5.55, "failures": [], "structure_from_the_learned_potential": {"cubic_cell_side_angstrom": 14.498, "positions_angstrom": {"As": [[6.236, 1.129, 1.318], [0.75, 3.816, 7.601], [4.39, 4.254, 13.029], [13.374, 2.511, 3.359], [4.655, 10.514, 13.524], [11.759, 3.735, 6.357], [1.434, 3.512, 5.21], [0.649, 10.006, 0.614], [10.816, 6.139, 0.765], [1.63, 9.86, 7.888], [1.108, 12.094, 3.839], [14.051, 7.545, 9.072], [6.593, 14.296, 11.706], [6.354, 13.31, 0.425], [9.35, 13.328, 8.848], [12.845, 12.496, 0.047], [2.483, 2.628, 10.848], [3.994, 9.871, 10.171], [8.991, 13.555, 2.255], [8.307, 4.708, 6.904], [7.967, 10.938, 12.617], [10.174, 8.112, 11.64], [14.101, 1.931, 13.403], [11.882, 1.19, 10.602], [4.26, 4.947, 4.471], [7.693, 5.149, 13.869], [2.888, 1.839, 0.698], [6.508, 11.103, 5.819], [10.295, 11.725, 12.095], [7.625, 4.52, 3.636], [3.915, 9.782, 2.716], [12.086, 13.729, 3.674]], "Se": [[0.601, 1.332, 4.631], [0.641, 1.101, 11.407], [1.516, 4.791, 10.767], [14.201, 9.919, 9.362], [0.222, 12.254, 6.05], [4.117, 0.781, 2.49], [13.368, 7.117, 11.327], [6.054, 6.368, 3.812], [13.702, 8.29, 14.383], [4.903, 4.568, 9.652], [13.309, 2.4, 7.646], [11.096, 10.073, 10.573], [6.848, 2.739, 12.305], [6.826, 11.993, 10.767], [8.211, 13.991, 13.487], [6.895, 3.224, 5.602], [9.491, 0.689, 10.456], [11.296, 13.875, 7.496], [4.784, 9.485, 6.284], [2.769, 9.799, 12.255], [11.346, 2.054, 4.63], [9.905, 6.615, 9.751], [9.448, 5.486, 4.895], [7.817, 8.766, 11.588], [7.744, 0.884, 3.186], [2.616, 6.677, 4.803], [8.518, 6.698, 1.134], [9.919, 3.136, 7.789], [5.585, 4.708, 0.574], [11.116, 0.131, 1.684], [1.855, 9.834, 4.002], [10.93, 11.016, 14.333], [10.746, 3.926, 1.694], [3.541, 11.456, 0.973], [2.692, 8.071, 9.234], [11.653, 7.187, 2.785], [13.429, 8.471, 5.746], [12.087, 0.566, 12.932], [13.969, 4.664, 4.412], [0.048, 11.371, 13.239], [4.717, 13.938, 13.242], [10.028, 12.669, 4.249], [2.724, 11.67, 9.095]], "Te": [[3.013, 7.728, 1.244], [5.387, 8.096, 14.418], [13.037, 4.576, 11.164], [7.704, 14.48, 7.174], [0.656, 0.399, 0.829], [2.372, 1.897, 8.288], [6.253, 7.811, 7.606], [8.386, 9.609, 8.112], [12.855, 13.488, 9.465], [6.972, 3.052, 9.791], [12.451, 10.836, 6.057], [11.847, 7.298, 7.591], [2.312, 4.068, 1.912], [3.773, 5.779, 6.988], [13.302, 11.323, 2.492], [7.823, 9.937, 3.827], [9.284, 3.003, 14.273], [5.077, 12.435, 4.042], [13.984, 6.677, 1.847], [5.14, 6.351, 11.589], [10.179, 4.696, 11.573], [4.003, 14.215, 5.955], [9.72, 9.094, 5.755], [1.791, 4.865, 13.71], [5.347, 13.221, 8.129]]}}, "structure_relaxed_by_dft": {"cubic_cell_side_angstrom": 14.611, "positions_angstrom": {"As": [[6.467, 1.093, 1.457], [0.466, 3.443, 7.756], [4.853, 4.159, 12.933], [14.563, 2.78, 2.774], [4.65, 10.555, 13.627], [11.853, 3.503, 6.46], [1.489, 3.616, 5.507], [0.494, 10.459, 0.393], [11.043, 6.303, 0.741], [1.574, 9.656, 7.992], [0.988, 12.072, 3.714], [13.967, 7.433, 9.136], [6.563, 14.374, 11.896], [6.444, 13.397, 0.549], [9.209, 13.382, 8.999], [12.814, 12.941, 0.001], [2.429, 2.574, 10.967], [3.923, 9.737, 10.416], [9.302, 13.577, 2.532], [8.507, 4.741, 7.175], [7.971, 11.083, 12.785], [10.094, 8.232, 11.775], [14.404, 2.322, 13.607], [11.784, 0.97, 10.894], [4.508, 5.021, 4.598], [7.962, 5.201, 14.19], [3.219, 2.032, 0.714], [6.509, 11.315, 5.818], [10.285, 11.887, 12.195], [7.91, 4.445, 3.849], [3.933, 9.756, 2.672], [12.073, 0.203, 4.226]], "Se": [[1.052, 1.46, 4.454], [0.463, 1.267, 11.564], [1.414, 4.714, 10.841], [14.205, 9.813, 9.385], [0.035, 12.119, 5.933], [4.327, 1.069, 2.624], [13.322, 6.954, 11.418], [6.359, 6.336, 3.85], [13.808, 8.559, 14.296], [4.822, 4.684, 9.681], [13.31, 1.848, 7.469], [11.082, 10.169, 10.737], [6.883, 2.877, 12.303], [6.737, 12.114, 10.964], [8.244, 14.151, 13.611], [7.062, 3.281, 5.832], [9.372, 0.673, 10.573], [11.199, 13.844, 7.698], [4.956, 9.509, 6.082], [2.689, 9.778, 12.491], [10.921, 2.258, 4.61], [9.771, 6.719, 9.911], [9.727, 5.421, 5.141], [7.779, 8.989, 11.634], [7.829, 0.686, 3.402], [2.926, 6.818, 4.551], [8.721, 6.58, 1.405], [10.084, 3.182, 8.102], [5.753, 4.661, 0.51], [11.318, 0.332, 1.937], [1.894, 9.872, 3.985], [10.95, 11.358, 14.466], [11.254, 4.016, 1.486], [3.599, 11.497, 0.978], [2.63, 7.954, 9.447], [11.899, 7.276, 2.77], [13.451, 8.215, 5.818], [12.064, 0.396, 13.214], [14.191, 4.632, 4.447], [14.457, 11.888, 13.179], [4.757, 14.023, 13.554], [10.293, 13.135, 4.662], [2.736, 11.464, 9.144]], "Te": [[3.151, 7.681, 1.158], [5.539, 8.204, 14.533], [12.823, 4.456, 11.14], [7.591, 14.602, 7.345], [1.024, 0.595, 0.731], [2.369, 1.825, 8.425], [6.359, 7.977, 7.64], [8.469, 9.908, 7.851], [12.698, 13.415, 9.695], [6.761, 2.959, 9.722], [12.502, 10.628, 5.731], [11.811, 7.263, 7.615], [2.064, 4.135, 1.879], [3.807, 6.13, 6.921], [13.432, 11.205, 2.377], [7.944, 10.644, 3.628], [9.595, 3.026, 14.446], [4.955, 12.5, 4.013], [14.211, 7.055, 1.68], [5.379, 6.389, 11.579], [10.092, 4.765, 11.686], [3.801, 14.085, 6.046], [9.562, 9.179, 5.438], [1.485, 4.575, 13.543], [5.296, 13.116, 8.116]]}}, "run_times": ["melt and quench on a learned NEP in LAMMPS, and an anneal on PET-MAD-S 1.6, 6 runs (100 atoms): 900 to 1,606 s each on 4 vCPUs (AMD EPYC).", "r²SCAN+rVV10 relaxation in VASP, 6 runs (100 atoms): 725 to 2,172 s each on 16 vCPUs (AMD EPYC, Intel Xeon).", "r²SCAN response to a field in VASP, with no result, 2 runs: 65 to 121 s each on 16 vCPUs (AMD EPYC, Intel Xeon).", "r²SCAN+rVV10 elastic constants in VASP, with no result: 863 s on 16 vCPUs (Intel Xeon).", "HSE06 levels in VASP, 4 runs (100 atoms): 181 to 607 s each on 16 vCPUs (AMD EPYC, Intel Xeon).", "r²SCAN optical spectrum in VASP, 4 runs (100 atoms): 462 to 803 s each on 16 vCPUs (AMD EPYC).", "r²SCAN response to a field in VASP, 2 runs (100 atoms): 1,905 to 2,498 s each on 16 vCPUs (AMD EPYC).", "r²SCAN+rVV10 force constants in VASP, 2 runs (100 atoms): 461 to 490 s each on 16 vCPUs (AMD EPYC).", "r²SCAN+rVV10 elastic constants in VASP, 5 runs (100 atoms): 676 to 1,705 s each on 16 vCPUs (AMD EPYC)."]}